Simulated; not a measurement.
{"series": "Ions by the loss of X from SiHX3, in the gas", "what_changes": "the ligand X", "about": "These values are gathered from the members' own records, and the series may have further members that aren't given here. A pair of members is compared in the methods that have both. The methods disagree on it if two put it in opposite orders, each by more than any stated margin, and it's otherwise too close to tell if one is within that margin. Signs are counted likewise. A percentage is null where the mean size is within the margin. Agreement between methods doesn't show that they're right.", "quantities": [{"quantity": "the threshold at 0 K of dissociative attachment, with the electron on what is lost, in eV", "methods_and_checks": ["A threshold is the least energy that an electron has to bring for the parts at rest, with no barrier or resonance calculated, and a negative one means that the step gives out energy. Single points in PySCF, in a triple-zeta basis with diffuse functions (quadruple zeta for CCSD(T)), on ωB97X-D3(BJ) structures, with a shared spin–orbit shift and, unless the value is vertical, zero-point energy. A member may never have been made. Each ion has the lowest form that any start reached. Other isomers weren't searched for, and may lie lower. Thresholds of attachment aren't checked against measurements."], "members": [{"member": "e⁻ + SiHMe3 → SiHMe2 + CH3⁻ (X = Me)", "ωB97M-V": 3.9, "PBE0-D3(BJ)": 3.81, "r²SCAN-D4": 3.7, "B2GP-PLYP-D3(BJ)": 3.84, "CCSD(T)": 3.82}, {"member": "e⁻ + SiHEt3 → SiHEt2 + C2H5⁻ (X = Et)", "ωB97M-V": 4.02, "PBE0-D3(BJ)": 3.92, "r²SCAN-D4": 3.79, "B2GP-PLYP-D3(BJ)": 3.97, "CCSD(T)": 3.94}, {"member": "e⁻ + i-Si4H10 → SiH(SiH3)2 + SiH3⁻ (X = SiH3, silyl)", "ωB97M-V": 1.74, "PBE0-D3(BJ)": 1.76, "r²SCAN-D4": 1.65, "B2GP-PLYP-D3(BJ)": 1.87, "CCSD(T)": 1.77}, {"member": "e⁻ + SiHF3 → SiHF2 + F⁻ (X = F)", "ωB97M-V": 3.66, "PBE0-D3(BJ)": 3.5, "r²SCAN-D4": 3.54, "B2GP-PLYP-D3(BJ)": 3.59, "CCSD(T)": 3.72}, {"member": "e⁻ + SiHCl3 → SiHCl2 + Cl⁻ (X = Cl)", "ωB97M-V": 1.2, "PBE0-D3(BJ)": 1.09, "r²SCAN-D4": 1.03, "B2GP-PLYP-D3(BJ)": 1.14, "CCSD(T)": 1.21}, {"member": "e⁻ + SiHBr3 → SiHBr2 + Br⁻ (X = Br)", "ωB97M-V": 0.63, "PBE0-D3(BJ)": 0.54, "r²SCAN-D4": 0.46, "B2GP-PLYP-D3(BJ)": 0.59, "CCSD(T)": 0.6}, {"member": "e⁻ + SiH(NH2)3 → SiH(NH2)2 + NH2⁻ (X = NH2, amido)", "ωB97M-V": 4.12, "PBE0-D3(BJ)": 3.99, "r²SCAN-D4": 3.89, "B2GP-PLYP-D3(BJ)": 4.03, "CCSD(T)": 4.03}, {"member": "e⁻ + SiH(NMe2)3 → SiH(NMe2)2 + NMe2⁻ (X = NMe2, dimethylamido)", "ωB97M-V": 3.73, "PBE0-D3(BJ)": 3.5, "r²SCAN-D4": 3.34, "B2GP-PLYP-D3(BJ)": 3.65, "CCSD(T)": 3.68}, {"member": "e⁻ + SiH(OH)3 → SiH(OH)2 + OH⁻ (X = OH, hydroxo)", "ωB97M-V": 4.11, "PBE0-D3(BJ)": 3.96, "r²SCAN-D4": 3.92, "B2GP-PLYP-D3(BJ)": 4.0, "CCSD(T)": 4.06}, {"member": "e⁻ + SiH(OMe)3 → SiH(OMe)2 + OCH3⁻ (X = OMe, methoxo)", "ωB97M-V": 3.75, "PBE0-D3(BJ)": 3.52, "r²SCAN-D4": 3.47, "B2GP-PLYP-D3(BJ)": 3.69, "CCSD(T)": 3.76}, {"member": "e⁻ + SiH(OEt)3 → SiH(OEt)2 + OEt⁻ (X = OEt, ethoxo)", "ωB97M-V": 3.67, "PBE0-D3(BJ)": 3.43, "r²SCAN-D4": 3.35, "B2GP-PLYP-D3(BJ)": 3.59}], "agreement": {"margin": 0.05, "all methods": {"on_each_member's_sign": {"agree": 11, "disagree": 0}, "on_each_pair's_order": {"agree": 48, "disagree": 2, "too_close_to_tell": 5}}, "PBE0-D3(BJ) against ωB97M-V": {"on_each_member's_sign": {"agree": 11, "disagree": 0}, "on_each_pair's_order": {"agree": 49, "disagree": 0, "too_close_to_tell": 6}, "mean_difference": -0.137, "mean_absolute_difference_as_percent_of_the_mean_size": 4.5, "mean_absolute_difference_in_changes_between_members_as_percent_of_their_mean_size": 6.7}, "r²SCAN-D4 against ωB97M-V": {"on_each_member's_sign": {"agree": 11, "disagree": 0}, "on_each_pair's_order": {"agree": 49, "disagree": 2, "too_close_to_tell": 4}, "mean_difference": -0.217, "mean_absolute_difference_as_percent_of_the_mean_size": 6.9, "mean_absolute_difference_in_changes_between_members_as_percent_of_their_mean_size": 7.6}, "B2GP-PLYP-D3(BJ) against ωB97M-V": {"on_each_member's_sign": {"agree": 11, "disagree": 0}, "on_each_pair's_order": {"agree": 51, "disagree": 0, "too_close_to_tell": 4}, "mean_difference": -0.0518, "mean_absolute_difference_as_percent_of_the_mean_size": 2.4, "mean_absolute_difference_in_changes_between_members_as_percent_of_their_mean_size": 4.2}, "CCSD(T) against ωB97M-V": {"on_each_member's_sign": {"agree": 10, "disagree": 0}, "on_each_pair's_order": {"agree": 41, "disagree": 0, "too_close_to_tell": 4}, "mean_difference": -0.027, "mean_absolute_difference_as_percent_of_the_mean_size": 1.6, "mean_absolute_difference_in_changes_between_members_as_percent_of_their_mean_size": 4.3}}}, {"quantity": "the threshold at 0 K of dissociative ionisation, in eV", "methods_and_checks": ["A threshold is the least energy that an electron has to bring for the parts at rest, with no barrier or resonance calculated, and a negative one means that the step gives out energy. Single points in PySCF, in a triple-zeta basis with diffuse functions (quadruple zeta for CCSD(T)), on ωB97X-D3(BJ) structures, with a shared spin–orbit shift and, unless the value is vertical, zero-point energy. A member may never have been made. Each ion has the lowest form that any start reached. Other isomers weren't searched for, and may lie lower. The check that follows covers only the members that are marked as within it. On 16 measured thresholds of dissociative ionisation (of halomethanes, three hydrides and three carbonyls), ωB97M-V is off by a mean of 0.25 eV (2.1%), which passes the limit of 3% that was set beforehand, as do its trends."], "members": [{"member": "e⁻ + SiHMe3 → SiHMe2⁺ + CH3 + 2 e⁻ (X = Me)", "ωB97M-V": 10.52, "PBE0-D3(BJ)": 10.51, "r²SCAN-D4": 10.4, "B2GP-PLYP-D3(BJ)": 10.45, "CCSD(T)": 10.62}, {"member": "e⁻ + SiHEt3 → SiHEt2⁺ + C2H5 + 2 e⁻ (X = Et)", "ωB97M-V": 10.12, "PBE0-D3(BJ)": 10.05, "r²SCAN-D4": 9.94, "B2GP-PLYP-D3(BJ)": 10.13, "CCSD(T)": 10.26}, {"member": "e⁻ + i-Si4H10 → SiH(SiH3)2⁺ + SiH3 + 2 e⁻ (X = SiH3, silyl)", "ωB97M-V": 10.44, "PBE0-D3(BJ)": 10.53, "r²SCAN-D4": 10.49, "B2GP-PLYP-D3(BJ)": 10.42, "CCSD(T)": 10.53}, {"member": "e⁻ + SiHF3 → SiHF2⁺ + F + 2 e⁻ (X = F)", "ωB97M-V": 15.27, "PBE0-D3(BJ)": 15.23, "r²SCAN-D4": 15.37, "B2GP-PLYP-D3(BJ)": 15.3, "CCSD(T)": 15.41}, {"member": "e⁻ + SiHCl3 → SiHCl2⁺ + Cl + 2 e⁻ (X = Cl)", "ωB97M-V": 12.47, "PBE0-D3(BJ)": 12.51, "r²SCAN-D4": 12.53, "B2GP-PLYP-D3(BJ)": 12.41, "CCSD(T)": 12.5}, {"member": "e⁻ + SiHBr3 → SiHBr2⁺ + Br + 2 e⁻ (X = Br)", "ωB97M-V": 11.41, "PBE0-D3(BJ)": 11.52, "r²SCAN-D4": 11.54, "B2GP-PLYP-D3(BJ)": 11.42, "CCSD(T)": 11.47}, {"member": "e⁻ + SiH(NH2)3 → SiH(NH2)2⁺ + NH2 + 2 e⁻ (X = NH2, amido)", "ωB97M-V": 10.52, "PBE0-D3(BJ)": 10.46, "r²SCAN-D4": 10.39, "B2GP-PLYP-D3(BJ)": 10.48, "CCSD(T)": 10.59}, {"member": "e⁻ + SiH(NMe2)3 → SiH(NMe2)2⁺ + NMe2 + 2 e⁻ (X = NMe2, dimethylamido)", "ωB97M-V": 9.52, "PBE0-D3(BJ)": 9.41, "r²SCAN-D4": 9.28, "B2GP-PLYP-D3(BJ)": 9.44, "CCSD(T)": 9.57}, {"member": "e⁻ + SiH(OH)3 → SiH(OH)2⁺ + OH + 2 e⁻ (X = OH, hydroxo)", "ωB97M-V": 12.53, "PBE0-D3(BJ)": 12.49, "r²SCAN-D4": 12.52, "B2GP-PLYP-D3(BJ)": 12.53, "CCSD(T)": 12.66}, {"member": "e⁻ + SiH(OMe)3 → SiH(OMe)2⁺ + OCH3 + 2 e⁻ (X = OMe, methoxo)", "ωB97M-V": 11.45, "PBE0-D3(BJ)": 11.35, "r²SCAN-D4": 11.35, "B2GP-PLYP-D3(BJ)": 11.45, "CCSD(T)": 11.62}, {"member": "e⁻ + SiH(OEt)3 → SiH(OEt)2⁺ + OEt + 2 e⁻ (X = OEt, ethoxo)", "note": "OEt keeps 1 imaginary mode, of up to 64i cm⁻¹, which pushing the atoms that way didn't remove.", "ωB97M-V": 11.26, "PBE0-D3(BJ)": 11.13, "r²SCAN-D4": 11.14, "B2GP-PLYP-D3(BJ)": 11.28}], "agreement": {"margin": 0.05, "all methods": {"on_each_member's_sign": {"agree": 11, "disagree": 0}, "on_each_pair's_order": {"agree": 50, "disagree": 3, "too_close_to_tell": 2}}, "PBE0-D3(BJ) against ωB97M-V": {"on_each_member's_sign": {"agree": 11, "disagree": 0}, "on_each_pair's_order": {"agree": 50, "disagree": 1, "too_close_to_tell": 4}, "mean_difference": -0.0291, "mean_absolute_difference_as_percent_of_the_mean_size": 0.6, "mean_absolute_difference_in_changes_between_members_as_percent_of_their_mean_size": 5.4}, "r²SCAN-D4 against ωB97M-V": {"on_each_member's_sign": {"agree": 11, "disagree": 0}, "on_each_pair's_order": {"agree": 50, "disagree": 2, "too_close_to_tell": 3}, "mean_difference": -0.0509, "mean_absolute_difference_as_percent_of_the_mean_size": 1.0, "mean_absolute_difference_in_changes_between_members_as_percent_of_their_mean_size": 8.4}, "B2GP-PLYP-D3(BJ) against ωB97M-V": {"on_each_member's_sign": {"agree": 11, "disagree": 0}, "on_each_pair's_order": {"agree": 52, "disagree": 0, "too_close_to_tell": 3}, "mean_difference": -0.0182, "mean_absolute_difference_as_percent_of_the_mean_size": 0.3, "mean_absolute_difference_in_changes_between_members_as_percent_of_their_mean_size": 2.6}, "CCSD(T) against ωB97M-V": {"on_each_member's_sign": {"agree": 10, "disagree": 0}, "on_each_pair's_order": {"agree": 43, "disagree": 0, "too_close_to_tell": 2}, "mean_difference": 0.098, "mean_absolute_difference_as_percent_of_the_mean_size": 0.9, "mean_absolute_difference_in_changes_between_members_as_percent_of_their_mean_size": 3.0}}}, {"quantity": "the threshold at 0 K of dissociative attachment, with the electron on what remains, in eV", "methods_and_checks": ["A threshold is the least energy that an electron has to bring for the parts at rest, with no barrier or resonance calculated, and a negative one means that the step gives out energy. Single points in PySCF, in a triple-zeta basis with diffuse functions (quadruple zeta for CCSD(T)), on ωB97X-D3(BJ) structures, with a shared spin–orbit shift and, unless the value is vertical, zero-point energy. A member may never have been made. Each ion has the lowest form that any start reached. Other isomers weren't searched for, and may lie lower. Thresholds of attachment aren't checked against measurements."], "members": [{"member": "e⁻ + SiHMe3 → SiHMe2⁻ + CH3 (X = Me)", "ωB97M-V": 2.95, "PBE0-D3(BJ)": 2.93, "r²SCAN-D4": 2.79, "B2GP-PLYP-D3(BJ)": 2.96, "CCSD(T)": 2.9}, {"member": "e⁻ + SiHEt3 → SiHEt2⁻ + C2H5 (X = Et)", "ωB97M-V": 2.66, "PBE0-D3(BJ)": 2.62, "r²SCAN-D4": 2.46, "B2GP-PLYP-D3(BJ)": 2.69, "CCSD(T)": 2.63}, {"member": "e⁻ + i-Si4H10 → SiH(SiH3)2⁻ + SiH3 (X = SiH3, silyl)", "ωB97M-V": 0.95, "PBE0-D3(BJ)": 0.98, "r²SCAN-D4": 0.86, "B2GP-PLYP-D3(BJ)": 1.08, "CCSD(T)": 0.98}, {"member": "e⁻ + SiHF3 → SiHF2⁻ + F (X = F)", "ωB97M-V": 5.18, "PBE0-D3(BJ)": 5.11, "r²SCAN-D4": 5.31, "B2GP-PLYP-D3(BJ)": 5.34, "CCSD(T)": 5.36}, {"member": "e⁻ + SiHCl3 → SiHCl2⁻ + Cl (X = Cl)", "ωB97M-V": 2.36, "PBE0-D3(BJ)": 2.39, "r²SCAN-D4": 2.47, "B2GP-PLYP-D3(BJ)": 2.4, "CCSD(T)": 2.39}, {"member": "e⁻ + SiHBr3 → SiHBr2⁻ + Br (X = Br)", "ωB97M-V": 1.22, "PBE0-D3(BJ)": 1.36, "r²SCAN-D4": 1.43, "B2GP-PLYP-D3(BJ)": 1.35, "CCSD(T)": 1.28}, {"member": "e⁻ + SiH(NH2)3 → SiH(NH2)2⁻ + NH2 (X = NH2, amido)", "ωB97M-V": 3.92, "PBE0-D3(BJ)": 3.86, "r²SCAN-D4": 3.82, "B2GP-PLYP-D3(BJ)": 3.98, "CCSD(T)": 3.92}, {"member": "e⁻ + SiH(NMe2)3 → SiH(NMe2)2⁻ + NMe2 (X = NMe2, dimethylamido)", "ωB97M-V": 3.08, "PBE0-D3(BJ)": 2.98, "r²SCAN-D4": 2.87, "B2GP-PLYP-D3(BJ)": 3.19, "CCSD(T)": 3.13}, {"member": "e⁻ + SiH(OH)3 → SiH(OH)2⁻ + OH (X = OH, hydroxo)", "ωB97M-V": 4.61, "PBE0-D3(BJ)": 4.54, "r²SCAN-D4": 4.62, "B2GP-PLYP-D3(BJ)": 4.73, "CCSD(T)": 4.7}, {"member": "e⁻ + SiH(OMe)3 → SiH(OMe)2⁻ + OCH3 (X = OMe, methoxo)", "ωB97M-V": 3.84, "PBE0-D3(BJ)": 3.72, "r²SCAN-D4": 3.75, "B2GP-PLYP-D3(BJ)": 4.04, "CCSD(T)": 4.01}, {"member": "e⁻ + SiH(OEt)3 → SiH(OEt)2⁻ + OEt (X = OEt, ethoxo)", "note": "OEt keeps 1 imaginary mode, of up to 64i cm⁻¹, which pushing the atoms that way didn't remove.", "ωB97M-V": 3.81, "PBE0-D3(BJ)": 3.68, "r²SCAN-D4": 3.71, "B2GP-PLYP-D3(BJ)": 4.01}], "agreement": {"margin": 0.05, "all methods": {"on_each_member's_sign": {"agree": 11, "disagree": 0}, "on_each_pair's_order": {"agree": 50, "disagree": 1, "too_close_to_tell": 4}}, "PBE0-D3(BJ) against ωB97M-V": {"on_each_member's_sign": {"agree": 11, "disagree": 0}, "on_each_pair's_order": {"agree": 53, "disagree": 0, "too_close_to_tell": 2}, "mean_difference": -0.0373, "mean_absolute_difference_as_percent_of_the_mean_size": 2.3, "mean_absolute_difference_in_changes_between_members_as_percent_of_their_mean_size": 5.8}, "r²SCAN-D4 against ωB97M-V": {"on_each_member's_sign": {"agree": 11, "disagree": 0}, "on_each_pair's_order": {"agree": 53, "disagree": 0, "too_close_to_tell": 2}, "mean_difference": -0.0445, "mean_absolute_difference_as_percent_of_the_mean_size": 4.1, "mean_absolute_difference_in_changes_between_members_as_percent_of_their_mean_size": 10.5}, "B2GP-PLYP-D3(BJ) against ωB97M-V": {"on_each_member's_sign": {"agree": 11, "disagree": 0}, "on_each_pair's_order": {"agree": 52, "disagree": 1, "too_close_to_tell": 2}, "mean_difference": 0.108, "mean_absolute_difference_as_percent_of_the_mean_size": 3.4, "mean_absolute_difference_in_changes_between_members_as_percent_of_their_mean_size": 5.0}, "CCSD(T) against ωB97M-V": {"on_each_member's_sign": {"agree": 10, "disagree": 0}, "on_each_pair's_order": {"agree": 44, "disagree": 1}, "mean_difference": 0.053, "mean_absolute_difference_as_percent_of_the_mean_size": 2.2, "mean_absolute_difference_in_changes_between_members_as_percent_of_their_mean_size": 5.5}}}]}